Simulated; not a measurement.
{"formula": "C8H9BrF3NO", "space_group": "P1", "property": "relaxed structure and formation energy", "method": {"name": "r²SCAN+rVV10", "program": "dft", "known_error": "On molecular and organic crystals with hydrogen in our tests, none with a Hubbard U, it put 14 formation energies 0.1 eV per atom below their measured enthalpies, and made volumes 5% too small, on average. Its competing phases and elements may have used any of our builds. Put on one zero, their energies agreed within 0.13 meV per atom in nine of ten, but about one magnetic run in fifty ended in another state."}, "notes": ["The hull is built from a list of measured and predicted phases of these elements, in the same method. Most of those were relaxed by a learned potential and then loosely by DFT, which in a few left the potential's cell as it was.", "The formation energy leaves out zero-point energy, which matters with so much hydrogen, and in our tests those of compounds rich in N–H bonds lay 0.06 to 0.19 eV per atom below their measured enthalpies.", "The cohesive energy is relative to free atoms, and not to free molecules.", "An organic compound can lie far above the hull and still keep, since its bonds change only over high barriers.", "The groups are judged by their atoms' distances, and leave out bonds to metals.", "A label such as C1 counts that element's sites, in the structure's order.", "The formation energy is relative to graphite, H₂ molecules, O₂ molecules, N₂ molecules, solid Br₂ and F₂ molecules.", "Our list of phases has no other structure of this formula, so none was compared.", "In a crystal of molecules, the gap in r²SCAN+rVV10 was typically 35 to 45% narrower than by G₀W₀ in our tests."], "caution": "Some of these results are doubtful; see the notes after them.", "values": {"formation_energy_eV_per_atom": -0.467, "energy_above_hull_meV_per_atom": 280, "cohesive_energy_eV_per_atom": 4.58, "band_gap_eV": 4.33, "gap_is_direct": false, "least_direct_gap_eV": 4.4, "density_g_per_cm3": 1.97, "volume_Å3_per_atom": 9.99, "magnetic_order": "none", "covalent_groups_of_non_metals_per_formula_unit": {"C8H9BrF3NO": 1}, "dimensions_of_bonding": 0, "is_polar": true, "nearest_neighbours_Å": {"H–N": 1.02, "C–H": 1.09, "C–O": 1.23, "C–C": 1.33, "C–F": 1.33, "C–Br": 1.91}, "neighbours": {"C1 and C11": "1 H at 1.09 Å and 2 C (1 at 1.33 and 1 at 1.50 Å) (C–C–C 122°)", "C2 and C10": "1 O at 1.23 Å, 1 N at 1.33 Å (O–C–N 126°) and 1 C at 1.54 to 1.55 Å", "C3, C4, C6, C7, C13 and C16": "2 H at 1.09 to 1.10 Å (105 to 107° apart) and 2 C at 1.50 to 1.53 Å (C–C–C 110 to 112°)", "C5 and C12": "2 C (1 at 1.33 and 1 at 1.50 Å) (125° apart) and 1 Br at 1.91 to 1.92 Å", "C8 and C15": "1 H at 1.10 Å, 1 N at 1.46 Å and 2 C at 1.50 to 1.53 Å", "C9 and C14": "3 F at 1.33 to 1.35 Å and 1 C at 1.54 to 1.55 Å", "H1, H2, H3, H4, H6, H7, H8, H9, H10, H11, H13, H14, H15, H16, H17 and H18": "1 C at 1.09 to 1.10 Å", "H5 and H12": "1 N at 1.02 Å, facing 1 O at 1.82 Å (N–H···O 163 to 171°)", "O1 and O2": "1 C at 1.23 Å", "N1 and N2": "1 H at 1.02 Å and 2 C at 1.33 to 1.46 Å (C–N–C 120 to 121°)", "Br1 and Br2": "1 C at 1.91 to 1.92 Å", "F1, F2, F3, F4, F5 and F6": "1 C at 1.33 to 1.35 Å"}, "lowest_mixture_of_other_formulas": [{"formula": "C", "share_of_atoms": 0.348}, {"formula": "NH4Br", "space_group": "P-43m", "share_of_atoms": 0.261, "formation_energy_eV_per_atom": -0.6, "structure_is_from": "the Materials Project"}, {"formula": "(H3O)(HF)3F", "space_group": "P-1", "share_of_atoms": 0.239, "formation_energy_eV_per_atom": -1.541, "structure_is_from": "the Materials Project"}, {"formula": "(H3O)(HF)F", "space_group": "P2_1/c", "share_of_atoms": 0.152, "formation_energy_eV_per_atom": -1.46, "structure_is_from": "the Materials Project"}], "energy_above_that_mixture_meV_per_atom": 280}, "measured": ["Measured at 200 K: a = 5.029 Å, b = 7.737 Å, c = 13.795 Å, α = 101.54°, β = 91.97° and γ = 107.64° (Lan et al., The Journal of organic chemistry, 2019; COD 4033914). The relaxed volume is 7.8% smaller. In the measured cell, the relaxed fractional coordinates put the farthest atom 0.40 Å from its measured place. One C atom's nearest O in the measured crystal lies at 1.16 Å, and in the relaxed one those two lie 1.22 Å apart. One C atom's 3 nearest F in the measured crystal lie at a mean of 1.27 Å, and in the relaxed one the same atoms lie at a mean of 1.34 Å. Either the calculation or the measurement may be at fault, since published coordinates are often much less sure than the cell.", "Measured: volume 10.84 Å³/atom (200 K, diffraction)."], "structure": {"cell": {"a": 4.954, "b": 7.467, "c": 13.318, "alpha": 102.26, "beta": 92.65, "gamma": 106.15}, "sites": [["C", "1a", 0, 0, 0], ["C", "1a", 0.0297, 0.9587, 0.4654], ["C", "1a", 0.0701, 0.3502, 0.3986], ["C", "1a", 0.1047, 0.4802, 0.3234], ["C", "1a", 0.174, 0.1399, 0.9664], ["C", "1a", 0.2308, 0.7697, 0.902], ["C", "1a", 0.2902, 0.9011, 0.8277], ["C", "1a", 0.3666, 0.113, 0.8847], ["C", "1a", 0.5399, 0.4031, 0.6808], ["C", "1a", 0.583, 0.2983, 0.7657], ["C", "1a", 0.6476, 0.2579, 0.2284], ["C", "1a", 0.7057, 0.1159, 0.262], ["C", "1a", 0.819, 0.4636, 0.2688], ["C", "1a", 0.8986, 0.8422, 0.5437], ["C", "1a", 0.9435, 0.1386, 0.3421], ["C", "1a", 0.9778, 0.7927, 0.9585], ["H", "1a", 0.1074, 0.0858, 0.304], ["H", "1a", 0.102, 0.8691, 0.7733], ["H", "1a", 0.1916, 0.6208, 0.8602], ["H", "1a", 0.2117, 0.6284, 0.364], ["H", "1a", 0.1634, 0.2426, 0.7866], ["H", "1a", 0.2718, 0.366, 0.4415], ["H", "1a", 0.2381, 0.4392, 0.2649], ["H", "1a", 0.4146, 0.805, 0.9593], ["H", "1a", 0.4623, 0.881, 0.7824], ["H", "1a", 0.4748, 0.2251, 0.1679], ["H", "1a", 0.5857, 0.1625, 0.921], ["H", "1a", 0.6455, 0.9978, 0.4333], ["H", "1a", 0.6996, 0.538, 0.3213], ["H", "1a", 0.7811, 0.7221, 0.9068], ["H", "1a", 0.8443, 0.5339, 0.2041], ["H", "1a", 0.9294, 0.3871, 0.455], ["H", "1a", 0.8744, 0.0358, 0.0616], ["H", "1a", 0.9579, 0.7219, 0.023], ["O", "1a", 0.2816, 0.9872, 0.4553], ["O", "1a", 0.8211, 0.2891, 0.7872], ["N", "1a", 0.3543, 0.2287, 0.8098], ["N", "1a", 0.8487, 0.0204, 0.4156], ["Br", "1a", 0.2113, 0.4018, 0.0306], ["Br", "1a", 0.4914, 0.8554, 0.1999], ["F", "1a", 0.0743, 0.753, 0.574], ["F", "1a", 0.2675, 0.3719, 0.648], ["F", "1a", 0.6696, 0.3475, 0.5994], ["F", "1a", 0.6513, 0.7094, 0.5033], ["F", "1a", 0.6556, 0.5937, 0.7165], ["F", "1a", 0.8475, 0.959, 0.6277]], "relaxed_in": "r²SCAN+rVV10", "before_relaxation": {"source": "a measured one from the Crystallography Open Database", "space_group": "P1", "cell": {"a": 5.029, "b": 7.737, "c": 13.795, "alpha": 101.54, "beta": 91.97, "gamma": 107.64}, "sites": [["C", "1a", 0, 0, 0], ["C", "1a", 0.003, 0.948, 0.4555], ["C", "1a", 0.019, 0.329, 0.3878], ["C", "1a", 0.067, 0.4555, 0.3148], ["C", "1a", 0.171, 0.13, 0.9636], ["C", "1a", 0.193, 0.768, 0.9031], ["C", "1a", 0.259, 0.892, 0.8296], ["C", "1a", 0.355, 0.0979, 0.8819], ["C", "1a", 0.542, 0.378, 0.686], ["C", "1a", 0.582, 0.276, 0.7674], ["C", "1a", 0.621, 0.22, 0.2188], ["C", "1a", 0.673, 0.091, 0.2541], ["C", "1a", 0.787, 0.423, 0.2562], ["C", "1a", 0.862, 0.8344, 0.5313], ["C", "1a", 0.91, 0.1172, 0.3359], ["C", "1a", 0.956, 0.792, 0.9622], ["H", "1a", 0.0636, 0.0827, 0.3053], ["H", "1a", 0.093, 0.8651, 0.784], ["H", "1a", 0.1389, 0.6396, 0.8664], ["H", "1a", 0.1422, 0.5836, 0.3505], ["H", "1a", 0.1906, 0.2095, 0.7821], ["H", "1a", 0.1927, 0.3556, 0.4291], ["H", "1a", 0.1968, 0.4261, 0.2692], ["H", "1a", 0.3575, 0.7957, 0.9489], ["H", "1a", 0.4084, 0.8665, 0.7924], ["H", "1a", 0.4744, 0.1873, 0.1685], ["H", "1a", 0.5489, 0.131, 0.9114], ["H", "1a", 0.6384, 0.9732, 0.4194], ["H", "1a", 0.676, 0.4805, 0.299], ["H", "1a", 0.7799, 0.7355, 0.9196], ["H", "1a", 0.8222, 0.4798, 0.1994], ["H", "1a", 0.8776, 0.3568, 0.4288], ["H", "1a", 0.8968, 0.0355, 0.0505], ["H", "1a", 0.9486, 0.7334, 0.0183], ["O", "1a", 0.232, 0.9668, 0.4383], ["O", "1a", 0.804, 0.256, 0.7807], ["N", "1a", 0.349, 0.2074, 0.8073], ["N", "1a", 0.812, 0.0059, 0.4085], ["Br", "1a", 0.2263, 0.3856, 0.0215], ["Br", "1a", 0.4792, 0.8352, 0.1965], ["F", "1a", 0.033, 0.776, 0.572], ["F", "1a", 0.291, 0.342, 0.6471], ["F", "1a", 0.643, 0.323, 0.606], ["F", "1a", 0.648, 0.6867, 0.4908], ["F", "1a", 0.664, 0.5496, 0.7142], ["F", "1a", 0.766, 0.931, 0.5992]]}}, "notes_on_the_results": {"notes": ["DFT reaches this structure both by itself and after a learned potential has taken the relaxation's first steps. No distortion of lower symmetry was looked for, except any that an order of spins or orbitals brings, so the crystal may be unstable against one.", "The crystal's relaxation moved far from the starting structure.", "Its volume ends 8% smaller than in the measured structure from which it began. The calculation leaves out thermal and zero-point expansion.", "The strongest bonds, judged by their lengths, form separate C₈H₉ONBrF₃ groups, and the shortest contact between those is H–O at 1.82 Å. Between atoms other than H it is O–N at 2.81 Å.", "No moments survive from a start with parallel spins.", "The band gap is indirect, from the zone-boundary point k = (0, 0, 0.5) to the zone-boundary point k = (0, 0.5, 0). The least direct gap lies at the zone-boundary point k = (0, 0.5, 0). Here k is in the reciprocal axes of the conventional cell."]}, "run_times": {"relaxation_and_ground_state": ["The learned potential PET-MAD, first guess at the structure, which DFT may not use (46 atoms): 42 s on 4 vCPUs (AMD EPYC).", "r²SCAN+rVV10 single point, 2 runs (46 atoms, 24 k-points, spin-polarised): 17 to 20 s each on 16 vCPUs (AMD EPYC).", "r²SCAN+rVV10 relaxation, 4 runs (46 atoms): from 20 s (18 k-points, 6 steps) to 42 s (112 k-points, 2 steps) on 16 vCPUs (AMD EPYC), summing to 2.4 min.", "r²SCAN+rVV10 single point with band energies, 3 runs (46 atoms, 24 k-points): from 22 s (bands at 30 k-points) to 33 s (bands at 107 k-points) on 16 vCPUs (AMD EPYC), summing to 87 s.", "Together these used 74 vCPU-minutes."]}}